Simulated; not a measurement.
{"formula": "Sc3Ni4Sn4", "space_group": "Immm", "property": "orbital make-up of the electronic states", "method": {"name": "r²SCAN, with Löwdin's projections of the states", "program": "our DFT code", "known_error": "In our tests on 61 crystals, our DFT code and VASP agreed within 0.05 eV on a centre and 1 point on a share nine times in ten, but another choice of orbitals often changes a share by 10 to 60% of itself, and typically moves a centre by 0.1 eV, or by 0.3 for an early metal's d and 0.7 for a metal's p."}, "notes": ["Our DFT code projects the states on free atoms' orbitals, made orthogonal by Löwdin's method, and our own script averages over energy, so counts and shares are approximate.", "A shell's centre is the mean energy of the middle 80% of its filled states, over all its element's atoms, and its marks are the means around their 10% and 90% points. Its count includes its share of the bonds, so a formally empty shell has one too.", "Energies are from the Fermi level, and states are counted down to −12 eV, or −17 for Sc 3d, Sn 5s and Sn 5p. A shell may have gaps between its marks, so its centre is a mean and needn't be a level. Weight in a distant band can pull a mark far out, and the centre too.", "Densities of states are of both spins, and are converged to about 5%, except beside narrow peaks and in dips. Those at the Fermi level are averaged over about 0.1 eV, so beside a steep edge they take in its tail.", "The rest of the states lies in shells that aren't named, such as most elements' outer s, or in no orbital, as between the atoms. Most metals' empty p shells aren't projected on, so their neighbours' counts and shares take in part of that weight.", "The d shell of Sc is wide enough to take in part of the neighbours' states, so its weight in the filled states and at the Fermi level can be too high.", "These states are calculated without spin–orbit coupling, which would split Sn 5p.", "The remaining notes are on the crystal's structure and ground state.", "r²SCAN puts grey tin, the reference for Sn, about 0.1 eV per atom too far below white tin, the metal (against the real difference in Mehl et al., arXiv:2010.07168). So a metal's formation energy can be about 0.1 eV too high for each Sn atom, as our fit to measured intermetallics also finds, with a wide scatter. That changes its energy above the hull only where elemental Sn is a competing phase."], "caution": "The crystal's structure or ground state is in some doubt; see the notes after the results.", "values": {"filled_shells": {"Sc 3d": {"electrons_per_atom": 1.9, "centre_eV": -2.04, "lower_mark_eV": -5.7, "upper_mark_eV": -0.3}, "Ni 3d": {"electrons_per_atom": 9.0, "centre_eV": -1.75, "lower_mark_eV": -2.9, "upper_mark_eV": -0.8}, "Sn 5s": {"electrons_per_atom": 1.4, "centre_eV": -8.18, "lower_mark_eV": -10.0, "upper_mark_eV": -4.0}, "Sn 5p": {"electrons_per_atom": 3.1, "centre_eV": -3.34, "lower_mark_eV": -6.1, "upper_mark_eV": -1.0}}, "states_at_the_fermi_level_per_eV_per_atom": 0.57, "mean_states_per_eV_per_atom_in_ranges_from_the_fermi_level": {"−1.5 to 0 eV": 1.02, "−0.3 to 0 eV": 0.54, "0 to 0.3 eV": 0.52, "0 to 1.5 eV": 0.58}, "shares_at_the_fermi_level_percent": {"Ni 3d": 38, "Sc 3d": 37, "Sn 5p": 16, "Sn 5s": 1, "the rest": 8}, "states_at_the_fermi_level_per_eV_per_atom_of_its_element": {"Sc 3d": 0.77, "Ni 3d": 0.59, "Sn 5s": 0.021, "Sn 5p": 0.26}}, "structure": {"cell": {"a": 4.43, "b": 3.379, "c": 26.451}, "sites": [["Sc", "2a", 0, 0, 0], ["Sc", "4j", 0.5, 0, 0.1484], ["Ni", "4i", 0, 0, 0.2629], ["Ni", "4j", 0.5, 0, 0.4049], ["Sn", "4i", 0, 0, 0.4459], ["Sn", "4j", 0.5, 0, 0.3099]], "relaxed_in": "r²SCAN", "starting_structure": "a guess, made by putting other elements into a known structure and scaling its cell"}, "ground_state": {"method": "r²SCAN", "program": "our DFT code", "energy_above_hull_meV_per_atom": 152, "magnetic_order": "none"}, "notes_on_the_results": {"notes": ["Within 1.5 eV of the Fermi level the density of states, per eV and atom and averaged over about 0.1 eV, is highest (2.30) at the lower end of that range. Within 1.5 eV of the Fermi level it is lowest (0.47) at +0.65 eV.", "The remaining notes are on the crystal's structure and ground state.", "The crystal's relaxation moved far from the starting structure.", "Another structure of this formula, one built by analogy with a form of Sc₃Ni₄Ge₄, in space group Immm too but with its atoms arranged differently, lies 79 meV per atom below the crystal."]}, "run_times": {"this_property": ["Our DFT code, r²SCAN single point with density of states (11 atoms, 11×11×11 k-mesh, 20×20×20 k-mesh for the density of states): 1.7 min on 16 vCPUs (AMD EPYC)."]}}